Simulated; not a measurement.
{"formula": "KUO2(NO3)3", "space_group": "C2/c", "property": "effective masses", "method": {"name": "r²SCAN without spin–orbit coupling or phonons, as the bare bands' conductivity masses, averaged over each edge's carriers at 300 K", "program": "The DFT code and BoltzTraP2 26.3.1"}, "notes": ["A carrier's mass is the harmonic mean over directions.", "The distance to the next band is the least at one k-point, among the states within 0.1 eV of the edge.", "A density-of-states mass gives the effective density of states at 300 K, and can lie under the conductivity mass where a band isn't parabolic.", "Values are capped at 50 mₑ. A heavier mass is only rough, and the interpolation's noise can make it far too light.", "In reality an actinide's 5f bands are much changed by spin–orbit coupling and by correlation, which are left out, so the figures for any edge that is made of them are only a rough guide.", "Coordinates of k are in the reciprocal axes of the conventional cell.", "The remaining notes are on the crystal's structure and ground state.", "Where empty 5f levels set the gap, that in r²SCAN can be far narrower than a hybrid functional's, and we haven't tested it against measurement.", "With spin–orbit coupling a gap in r²SCAN is usually too narrow, so it needn't be nearer the real one than the gap without."], "caution": "Some of these results are doubtful; see the notes after them.", "structure": {"cell": {"a": 13.427, "b": 9.836, "c": 7.776, "beta": 115.69}, "sites": [["K", "4c", 0.25, 0.25, 0], ["U", "4e", 0, 0.2299, 0.25], ["N", "4e", 0, 0.5244, 0.25], ["N", "8f", 0.164, 0.0768, 0.5698], ["O", "4e", 0, 0.6474, 0.25], ["O", "8f", 0.0682, 0.455, 0.3902], ["O", "8f", 0.0971, 0.019, 0.4162], ["O", "8f", 0.0981, 0.2313, 0.1552], ["O", "8f", 0.1484, 0.2041, 0.5799], ["O", "8f", 0.2372, 0.0158, 0.6972]], "relaxed_in": "r²SCAN", "starting_structure": "a calculated one from the Materials Project"}, "values": {"electron_mass_mₑ": "over 50", "electron_masses_by_direction_mₑ": {"at 13° from the normal to the bc plane": "over 50", "along b": "over 50", "at 13° from c": "over 50"}, "electron_density_of_states_mass_mₑ": "over 50", "conduction_bottom_at": "zone-boundary point k = (1, 0, 0)", "distance_to_the_next_conduction_band_eV": 0.0, "hole_mass_mₑ": 21, "hole_masses_by_direction_mₑ": {"along c": 7.4, "along b": "over 50", "normal to the bc plane": "over 50"}, "hole_density_of_states_mass_mₑ": 16, "effective_density_of_valence_states_at_300_K_per_cm3": 1.7e+21, "valence_top_at": "near k = (0, 0.62, 0)", "distance_to_the_next_valence_band_eV": 0.0}, "ground_state": {"method": "r²SCAN", "program": "dft", "energy_above_hull_meV_per_atom": 0, "magnetic_order": "none"}, "notes_on_the_results": {"notes": ["The conduction band comes within 0.02 eV of its bottom at a point near k = (0, 0.62, 0) too.", "Electrons, whose edge lies at the zone-boundary point k = (1, 0, 0): 6000 mₑ at 13° from the normal to the bc plane, 7400 along b and 13000 at 13° from c, with a harmonic mean of 8000. Their band comes within 0.02 eV of that edge at a point near k = (0, 0.62, 0), where the gap counts as direct. Their density-of-states mass, with all bands and valleys, is 53 mₑ. Two bands meet at the edge.", "Holes, whose edge lies at a point near k = (0, 0.62, 0): 7.37 mₑ along c, 260 along b and 360 normal to the bc plane, with a harmonic mean of 21.1. Their density-of-states mass, with all bands and valleys, is 16.4 mₑ. At the edge's own wavevector, the next band lies 0.11 eV lower. Among the states within 0.1 eV of the edge, that vertical distance falls to zero.", "HSE06 puts the valence top at zone-boundary point k = (1, 0, 0), so the holes' masses may differ from these.", "With spin–orbit coupling the valence top is at Γ, so the holes' masses may differ from these.", "The interpolation failed our checks on a uniform k-mesh of 120 points, so these masses are from one of 336, with any finer points near the band edges."], "on_the_method": {"known_error": "We have no test on bands as narrow as its electrons' and holes', whose masses depend strongly on the functional, and whose real carriers often hop as small polarons."}}, "run_times": {"this_property": ["r²SCAN single point with band energies, 9 runs (32 atoms, 24 k-points): from 16 s (bands at 39 k-points) to 1.9 min (bands at 442 k-points) on 16 vCPUs (AMD EPYC), summing to 8.8 min.", "r²SCAN single point with band energies, 2 runs (32 atoms, 24 k-points): 27 s (bands at 2 k-points) and 36 s (bands at 1 k-point) on 4 vCPUs (AMD EPYC).", "BoltzTraP2, band interpolation and Boltzmann transport, 2 runs (32 atoms, 14 bands): 5 s (117 irreducible k-points) and 10 s (710 irreducible k-points) on 4 vCPUs (Intel Xeon).", "Together these used 2.4 vCPU-hours."]}}